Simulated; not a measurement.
{"formula": "Ag2HgBr3Cl", "space_group": "Cm", "property": "effective masses", "method": {"name": "r²SCAN+rVV10 without spin–orbit coupling or phonons, as the bare bands' conductivity masses, averaged over each edge's carriers at 300 K", "program": "The DFT code and BoltzTraP2 26.3.1"}, "notes": ["A carrier's mass is the harmonic mean over directions.", "The distance to the next band is the least at one k-point, among the states within 0.1 eV of the edge.", "Spin–orbit coupling on its heavy atoms can change the masses markedly.", "Coordinates of k are in the reciprocal axes of the conventional cell.", "The remaining notes are on the crystal's structure and ground state.", "r²SCAN+rVV10 puts Cu's and Ag's filled d levels too high, so such a compound's gap is typically 1 to 2 eV too narrow, and can close."], "caution": "Some of these results are doubtful; see the notes after them.", "structure": {"cell": {"a": 13.982, "b": 4.215, "c": 6.859, "beta": 115.16}, "sites": [["Ag", "2a", 0, 0, 0], ["Ag", "2a", 0.2506, 0, 0.2409], ["Hg", "2a", 0.525, 0, 0.5512], ["Br", "2a", 0.3877, 0, 0.7144], ["Br", "2a", 0.6305, 0, 0.3166], ["Br", "2a", 0.8796, 0, 0.2244], ["Cl", "2a", 0.1368, 0, 0.8126]], "relaxed_in": "r²SCAN+rVV10", "starting_structure": "a calculated one from the Open Quantum Materials Database"}, "values": {"electron_mass_mₑ": 0.32, "electron_masses_by_direction_mₑ": {"at 17° from [10−1]": 0.26, "at 24° from [101]": 0.35, "along b": 0.37}, "electron_density_of_states_mass_mₑ": 0.32, "effective_density_of_conduction_states_at_300_K_per_cm3": 4.4e+18, "conduction_bottom_at": "Γ", "distance_to_the_next_conduction_band_eV": 2.08, "hole_mass_mₑ": 1.7, "hole_masses_by_direction_mₑ": {"at 12° from [10−1]": 1.0, "along b": 2.2, "at 29° from [101]": 2.9}, "hole_density_of_states_mass_mₑ": 6.4, "effective_density_of_valence_states_at_300_K_per_cm3": 4e+20, "valence_top_at": "near k = (0.17, 0.12, 0.06)", "distance_to_the_next_valence_band_eV": 0.06}, "ground_state": {"method": "r²SCAN+rVV10", "program": "dft", "energy_above_hull_meV_per_atom": 25, "magnetic_order": "none"}, "notes_on_the_results": {"notes": ["The valence band comes within 0.02 eV of its top at a point near k = (0.13, 0.13, 0.07) too.", "The gap of these bands, 1.10 eV, is well under HSE06's with spin–orbit coupling, 1.90, so a light band's mass is probably too light.", "The remaining notes are on the crystal's structure and ground state.", "The crystal's relaxation moved far from the starting structure.", "The crystal's relaxation began in space group P1 with 7 atoms in the primitive cell, and ended within 0.03 Å of the higher symmetry of space group Cm."], "on_the_method": {"known_error": "These bands' gap is far from HSE06's, which our tests don't cover, and a light band's mass can then be off by a factor of two or more."}}, "run_times": {"this_property": ["r²SCAN+rVV10 single point with band energies, 5 runs (7 atoms, 60 k-points): from 7 s (bands at 286 k-points) to 17 s (bands at 320 k-points) on 16 vCPUs, summing to 59 s.", "r²SCAN+rVV10 single point with band energies (7 atoms, 60 k-points, bands at 1 k-point): 22 s on 4 vCPUs (Intel Xeon).", "BoltzTraP2, band interpolation and Boltzmann transport (7 atoms, 3 bands, 679 irreducible k-points): 10 s on 4 vCPUs (AMD EPYC).", "Together these used 18 vCPU-minutes."]}}